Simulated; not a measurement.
{"formula": "HfVAs", "space_group": "Pnma", "property": "magnetic ground state among collinear orders", "method": {"name": "r²SCAN", "program": "dft", "known_error": "On metals of V to Ni other than oxides and halides in our tests, it told rightly whether a magnet has a net moment or is an antiferromagnet in 82 of 96, made strong magnets' net moments 14% too large on average, and gave moments to 13 of 22 that have no magnetic order. Its competing phases and elements may have used any of our builds. Put on one zero, their energies agreed within 0.13 meV per atom in nine of ten, but about one magnetic run in fifty ended in another state."}, "notes": ["The moments are spins alone, and a site's is that within a sphere whose radius is about 0.4 of its atom's shortest bond.", "The values with spin–orbit coupling rest on a further run, with no atom moved and the spins started along c. All the others leave it out.", "Plain r²SCAN's moments in the antiferromagnetic metals that we tested were about right where the measured ones are large, but 1 to 2 μB too high where those are about 2 μB or less. Plain r²SCAN also gives moments, small or large, to many metals that have no magnetic order."], "caution": "Some of these results are doubtful; see the notes after them.", "structure": {"cell": {"a": 6.738, "b": 3.561, "c": 8.078}, "sites": [["Hf", "4c", 0.0442, 0.25, 0.1672], ["V", "4c", 0.1279, 0.25, 0.5584], ["As", "4c", 0.2567, 0.25, 0.861]], "relaxed_in": "r²SCAN", "starting_structure": "a calculated one, made by putting other elements into a structure from the Materials Project or the Crystallography Open Database and relaxing it with the learned potential PET-OMat"}, "values": {"magnetic_order": "antiferromagnetic", "kind_of_order_is_decided_in_this_method": false, "net_moment_μB_per_formula_unit": 0.0, "site_moments_μB": {"Hf": [0.06, -0.06], "V": [0.7, -0.7]}, "with_spin_orbit": {"sizes_of_spin_moments_μB": {"V": 0.7}}, "without_it_on_the_same_k_points": {"sizes_of_spin_moments_μB": {"V": 0.72}}, "list_of_orders": [{"order": "the ground state's order (spins opposed in all of the V–V pairs at 2.64 Å)", "energy_meV_per_magnetic_atom": -1.1}, {"order": "no moments", "energy_meV_per_magnetic_atom": 0}]}, "ground_state": {"method": "r²SCAN", "program": "dft", "energy_above_hull_meV_per_atom": 0}, "notes_on_the_results": {"notes": ["By their coarse meshes of k-points, the list's energies can be several meV off.", "The magnetic order is undecided, since the lowest states are too close to rank with confidence. The values are for one of them. Spins are opposed in all of the V–V pairs at 2.65 Å and in none at 3.56 Å. The spins form alternating (010) layers, 1.8 Å apart. Only some starts reach its moments, and DFT often gives such a metal moments that the real one lacks, so this one's may not be real.", "This is the lowest state found from 15 collinear starts. The list's distances and energies, per V, are from rougher runs with fewer k-points, on the structure relaxed from parallel spins. With the two compared states relaxed and with the full k-points, this state lies 2.1 meV per V below the state without moments."]}}